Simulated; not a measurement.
{"material": "amorphous SiO₂/largely crystalline HfO₂ with an oxide layer of 50% Ba and 50% Nd", "family": "dipole layers between amorphous silica and largely crystalline hafnia", "design": {"dopant": "Ba", "codopant": "Nd", "share": 50}, "added_cations_1e14_per_cm2": {"Ba": 3.63, "Nd": 3.63}, "method": "Learned potentials made this structure. NEP89 quenched the two films, and PET-MAD relaxed them, and then, with every mass set to 25 u, melted the middle of the stack at 5000 K, held it at 3200 K for 4.5 ps, cooled it to 1400 K in 9 ps and then to 100 K, and relaxed it. r²SCAN in our DFT code at 500 eV (PAW, Γ point, dipole correction) then relaxed it for up to 12 steps, towards 0.12 eV/Å. Atoms tagged 0 stayed where the potentials put them, and those tagged 2 moved as one body. The undoped stacks' and crystalline oxides' values were calculated beforehand in our DFT code, with the same PAW files. A threshold shift is the vacuum step of a blank, which is the same stack with a layer of HfO₂, less this stack's. The learned potential is poor for open 4f shells, so it melted La in place of Nd, and only the DFT relaxation tells the two apart. There Nd is trivalent, with its 4f electrons held in the core, so their levels are left out of the gap.", "check_against_measurements": "This method missed its check: for six elements, differences between mean shifts were 0.32 V off, where 0.25 was allowed and predicting no change gives 0.44. That supports a large change's direction, and not its size. The other quantities are unchecked. No measured shift was compared for Ba. No measured shift was compared for Nd.", "limits": "There is no silicon channel, gate metal or fixed charge, and the layer was put at the interface by hand. The potentials have no explicit long-range electrostatics. PET-MAD's energies favour large dipoles more than r²SCAN's do, so it probably exaggerates differences between layers. The slab's free faces can set its gap. The melt's height is fixed by an assumed volume for each oxide, which the added thickness mostly repeats.", "note": "This is one small glass. Its step scatters from glass to glass by 0.6 to 1.2 V, depending on the layer, so only the mean of many is a prediction. A state's shares are as our DFT code divides it among the atoms, and another division would give other shares.", "caution": "Some of these results are doubtful; see the notes after them.", "zero_of_the_shifts": "The blank only adds HfO₂ to HfO₂, which should shift nothing, yet its vacuum step lies 0.26 ± 0.05 V from that of the stack with no layer, for an unknown cause. So the zero of these shifts is unsure by about that much, and those from the blank were mostly more negative than the measured ones.", "threshold_shift_of_all_cells_V": {"mean": -1.04, "standard_error": 0.076, "cells": 128, "mean_from_the_stack_with_no_layer": -0.775}, "r2SCAN": {"vacuum_step_hafnia_less_silica_eV": -2.284, "slab_gap_eV": 2.993, "highest_filled_state_shares": {"Si": 0.05, "O": 0.94, "Hf": 0.0, "Nd": 0.0, "Ba": 0.01}, "lowest_empty_state_shares": {"Si": 0.0, "O": 0.42, "Hf": 0.58, "Nd": 0.0, "Ba": 0.0}, "threshold_shift_V": 1.044, "largest_force_left_eV_per_angstrom": 0.071, "dopants": {"Ba": {"effective_coordination_number": 5.23, "oxygen_bond_angstrom": 2.743, "share_of_its_oxygens_on_Si": 0.86, "share_of_its_oxygens_on_Hf": 0.24}, "Nd": {"effective_coordination_number": 5.21, "oxygen_bond_angstrom": 2.363, "share_of_its_oxygens_on_Si": 0.7, "share_of_its_oxygens_on_Hf": 0.4}}, "Si_O_Si_bridges": 39, "oxygens_on_one_Si": 18, "O_O_bonds": 0}, "structure_from_the_learned_potentials": {"cell_angstrom": [10.5, 10.5, 30.0], "elements": "Si Si O O O O Si Si O Si Si Si O O Si O O O O O Si Si Si O Si Si O O Si Si O Si O O O O O Si Si O O O O O O O O O O O Si O Si O O O Si O O O Si O O O O O O O O Si Si O O O O O Hf Hf Hf O O O Hf O O O O O Hf O Hf O Hf O O O O Hf O O Hf O Hf Hf Hf O O Hf Hf O Hf O O O O O Hf O O O O O Hf Hf Hf O Hf O Hf O O O O O O Hf O O O O O Hf O Hf Nd O Ba Nd O O O Nd O Ba Nd O Ba Ba O O O O", "tags": "111011101000100000101010100111110001000011100110010010100101111001100101112111111212122221212121122212221112112222121112212121122211112222221121111111111111111111", "positions_angstrom": [[0.352, 3.444, 11.678], [8.205, 1.013, 9.422], [2.049, 5.789, 9.848], [2.651, 1.291, 7.416], [6.082, 7.139, 12.562], [8.309, 8.598, 12.794], [6.048, 4.731, 15.671], [8.625, 1.405, 6.306], [8.482, 6.291, 11.473], [2.862, 2.906, 7.346], [1.826, 6.92, 8.699], [10.411, 3.842, 6.257], [6.553, 3.388, 16.446], [6.499, 3.457, 7.58], [7.624, 4.631, 7.624], [4.256, 3.054, 6.425], [7.015, 5.874, 6.8], [8.949, 10.359, 5.884], [5.998, 4.264, 14.079], [7.37, 8.236, 5.758], [0.34, 0.456, 11.167], [3.783, 0.12, 7.453], [2.584, 4.249, 10.143], [3.461, 9.398, 6.422], [7.481, 7.565, 11.898], [7.291, 8.768, 8.964], [8.755, 1.414, 7.95], [6.982, 4.272, 11.771], [8.153, 4.83, 10.772], [7.363, 3.779, 13.289], [9.488, 0.382, 10.245], [10.075, 5.242, 18.068], [2.096, 7.242, 5.553], [6.136, 8.044, 8.074], [7.091, 1.838, 5.82], [1.005, 4.459, 12.724], [9.135, 4.276, 7.169], [0.604, 6.722, 6.04], [6.324, 7.329, 6.611], [3.176, 3.6, 8.805], [5.261, 9.04, 15.762], [0.167, 1.849, 12.076], [9.455, 3.973, 11.091], [7.843, 4.937, 9.187], [9.776, 2.42, 5.674], [7.238, 8.122, 10.394], [1.631, 8.333, 9.501], [1.421, 3.504, 6.84], [3.222, 7.095, 7.876], [7.464, 2.14, 10.222], [3.409, 7.758, 6.398], [8.639, 8.682, 8.005], [8.845, 5.611, 15.274], [4.869, 7.239, 5.889], [3.422, 9.137, 11.381], [10.0, 7.893, 5.775], [8.78, 8.806, 6.357], [1.693, 0.349, 10.275], [7.026, 10.352, 9.212], [3.669, 4.093, 11.309], [5.886, 0.017, 15.183], [7.574, 2.211, 13.328], [0.29, 9.828, 12.298], [5.224, 0.85, 7.229], [3.758, 9.966, 8.914], [7.289, 5.838, 15.86], [4.595, 5.306, 15.923], [0.204, 5.249, 5.42], [0.657, 6.54, 7.658], [2.645, 9.531, 10.051], [5.748, 2.313, 6.708], [1.284, 3.328, 10.363], [1.93, 0.943, 19.733], [3.193, 2.659, 17.536], [7.796, 2.495, 24.575], [8.716, 5.892, 20.947], [4.084, 9.679, 17.386], [4.656, 4.657, 20.437], [2.295, 7.94, 20.094], [0.612, 2.288, 17.498], [6.294, 9.617, 20.94], [2.546, 5.999, 24.568], [9.65, 7.525, 20.538], [10.238, 2.498, 24.518], [5.555, 8.39, 18.458], [7.798, 5.993, 24.57], [2.54, 9.498, 24.572], [10.192, 7.75, 22.561], [8.943, 7.746, 24.148], [3.702, 9.25, 20.675], [6.356, 9.494, 23.047], [0.482, 2.752, 20.728], [8.944, 0.744, 24.15], [1.141, 4.878, 18.367], [7.469, 4.241, 22.758], [8.469, 2.122, 20.931], [9.74, 6.8, 18.482], [3.69, 0.746, 24.148], [4.942, 0.745, 22.563], [7.471, 0.742, 22.762], [1.689, 1.561, 15.939], [4.942, 7.744, 22.561], [3.69, 7.747, 24.145], [3.692, 4.247, 24.149], [5.344, 7.921, 20.348], [8.85, 9.434, 20.401], [5.845, 2.025, 20.794], [1.106, 5.999, 23.042], [7.411, 0.68, 20.068], [6.097, 6.061, 20.941], [6.356, 5.993, 23.046], [7.47, 7.746, 22.76], [4.942, 4.245, 22.565], [10.193, 0.746, 22.562], [2.583, 10.314, 16.265], [10.239, 5.998, 24.515], [1.819, 2.938, 18.948], [6.933, 1.392, 18.291], [5.366, 4.143, 18.768], [2.22, 7.75, 22.753], [2.221, 0.749, 22.756], [3.711, 6.449, 20.121], [6.355, 2.492, 23.048], [5.247, 2.415, 17.714], [1.104, 9.499, 23.042], [3.364, 3.002, 20.422], [3.958, 0.958, 20.629], [10.234, 9.499, 24.517], [1.107, 2.498, 23.044], [2.545, 2.498, 24.573], [7.488, 0.05, 15.541], [5.546, 0.044, 13.615], [9.548, 6.997, 15.015], [2.671, 8.331, 18.193], [4.981, 9.494, 24.515], [8.943, 4.243, 24.145], [4.987, 2.494, 24.521], [4.989, 5.998, 24.521], [7.791, 9.495, 24.58], [2.221, 4.248, 22.758], [0.962, 6.521, 20.803], [9.189, 3.926, 20.786], [10.193, 4.244, 22.559], [10.497, 0.617, 20.359], [3.294, 4.538, 13.567], [2.5, 2.797, 14.708], [2.422, 6.367, 16.51], [4.372, 8.355, 13.305], [9.71, 4.868, 16.487], [5.059, 0.97, 16.214], [9.324, 0.768, 18.816], [8.82, 2.063, 16.914], [4.517, 0.609, 18.777], [5.403, 1.693, 11.32], [8.904, 0.281, 13.52], [2.747, 6.792, 13.944], [7.75, 8.293, 16.899], [0.331, 7.214, 12.635], [9.182, 4.101, 18.813], [8.618, 4.547, 14.053], [10.323, 1.107, 15.264], [0.897, 9.279, 20.869]]}, "structure_after_r2SCAN": {"cell_angstrom": [10.5, 10.5, 30.0], "elements": "Si Si O O O O Si Si O Si Si Si O O Si O O O O O Si Si Si O Si Si O O Si Si O Si O O O O O Si Si O O O O O O O O O O O Si O Si O O O Si O O O Si O O O O O O O O Si Si O O O O O Hf Hf Hf O O O Hf O O O O O Hf O Hf O Hf O O O O Hf O O Hf O Hf Hf Hf O O Hf Hf O Hf O O O O O Hf O O O O O Hf Hf Hf O Hf O Hf O O O O O O Hf O O O O O Hf O Hf Nd O Ba Nd O O O Nd O Ba Nd O Ba Ba O O O O", "tags": "111011101000100000101010100111110001000011100110010010100101111001100101112111111212122221212121122212221112112222121112212121122211112222221121111111111111111111", "positions_angstrom": [[0.217, 3.426, 11.603], [8.133, 1.07, 9.404], [2.068, 5.805, 9.856], [2.651, 1.291, 7.416], [5.917, 7.065, 12.455], [8.148, 8.468, 12.872], [5.677, 4.366, 15.546], [8.625, 1.405, 6.306], [8.339, 6.177, 11.529], [2.862, 2.906, 7.346], [1.826, 6.92, 8.699], [10.411, 3.842, 6.257], [6.161, 3.048, 16.363], [6.499, 3.457, 7.58], [7.624, 4.631, 7.624], [4.256, 3.054, 6.425], [7.015, 5.874, 6.8], [8.949, 10.359, 5.884], [5.641, 3.945, 13.942], [7.37, 8.236, 5.758], [0.262, 0.449, 11.192], [3.783, 0.12, 7.453], [2.477, 4.222, 10.114], [3.461, 9.398, 6.422], [7.355, 7.477, 11.89], [7.291, 8.768, 8.964], [8.755, 1.414, 7.95], [6.728, 4.22, 11.662], [7.997, 4.74, 10.774], [7.018, 3.546, 13.112], [9.368, 0.475, 10.324], [9.535, 4.88, 17.955], [2.096, 7.242, 5.553], [6.136, 8.044, 8.074], [7.091, 1.838, 5.82], [0.834, 4.488, 12.625], [9.135, 4.276, 7.169], [0.604, 6.722, 6.04], [6.324, 7.329, 6.611], [3.176, 3.6, 8.805], [4.854, 8.834, 15.593], [0.197, 1.85, 12.073], [9.228, 3.804, 11.162], [7.843, 4.937, 9.187], [9.776, 2.42, 5.674], [7.288, 8.121, 10.399], [1.566, 8.355, 9.417], [1.421, 3.504, 6.84], [3.222, 7.095, 7.876], [7.277, 2.194, 10.075], [3.409, 7.758, 6.398], [8.639, 8.682, 8.005], [8.438, 5.293, 15.176], [4.869, 7.239, 5.889], [3.307, 9.058, 11.328], [10.0, 7.893, 5.775], [8.78, 8.806, 6.357], [1.608, 0.317, 10.279], [7.026, 10.352, 9.212], [3.469, 3.924, 11.336], [5.468, -0.175, 15.021], [7.187, 1.972, 13.037], [0.112, 9.805, 12.296], [5.224, 0.85, 7.229], [3.758, 9.966, 8.914], [6.869, 5.515, 15.74], [4.191, 4.828, 15.82], [0.204, 5.249, 5.42], [0.657, 6.54, 7.658], [2.574, 9.518, 10.003], [5.748, 2.313, 6.708], [1.078, 3.417, 10.223], [1.288, 0.566, 19.613], [2.602, 2.307, 17.451], [7.058, 2.116, 24.414], [8.026, 5.493, 20.766], [3.524, 9.352, 17.17], [3.955, 4.313, 20.267], [1.584, 7.587, 19.85], [0.018, 1.95, 17.406], [5.53, 9.261, 20.79], [1.809, 5.621, 24.408], [8.949, 7.14, 20.378], [9.5, 2.119, 24.357], [4.946, 8.025, 18.284], [7.06, 5.615, 24.409], [1.802, 9.12, 24.411], [9.454, 7.372, 22.4], [8.205, 7.368, 23.986], [2.98, 8.856, 20.485], [5.618, 9.116, 22.886], [-0.173, 2.384, 20.597], [8.206, 0.365, 23.989], [0.586, 4.531, 18.322], [6.731, 3.863, 22.597], [7.896, 1.651, 20.69], [9.161, 6.434, 18.351], [2.952, 0.367, 23.987], [4.204, 0.366, 22.402], [6.733, 0.364, 22.601], [1.18, 1.371, 15.826], [4.205, 7.365, 22.4], [2.952, 7.369, 23.984], [2.955, 3.868, 23.988], [4.634, 7.553, 20.146], [8.109, 9.047, 20.25], [5.229, 1.633, 20.677], [0.369, 5.621, 22.881], [6.717, 0.262, 19.899], [5.375, 5.701, 20.79], [5.618, 5.615, 22.886], [6.732, 7.368, 22.599], [4.204, 3.867, 22.404], [9.456, 0.367, 22.401], [2.082, 10.099, 16.083], [9.501, 5.62, 24.354], [1.203, 2.567, 18.847], [6.329, 1.061, 18.147], [4.74, 3.81, 18.639], [1.482, 7.372, 22.592], [1.484, 0.371, 22.595], [3.007, 6.099, 19.895], [5.618, 2.113, 22.887], [4.69, 2.101, 17.534], [0.366, 9.121, 22.881], [2.746, 2.613, 20.312], [3.292, 0.555, 20.44], [9.496, 9.121, 24.356], [0.369, 2.12, 22.883], [1.807, 2.12, 24.412], [7.067, -0.091, 15.391], [5.156, -0.173, 13.453], [9.145, 6.686, 14.979], [2.078, 8.001, 17.968], [4.243, 9.116, 24.354], [8.206, 3.865, 23.984], [4.249, 2.116, 24.36], [4.251, 5.62, 24.36], [7.054, 9.117, 24.419], [1.483, 3.87, 22.597], [0.271, 6.157, 20.668], [8.505, 3.523, 20.61], [9.455, 3.866, 22.398], [9.796, 0.247, 20.167], [3.0, 4.337, 13.53], [1.958, 2.739, 14.732], [2.012, 5.868, 16.43], [4.143, 8.145, 13.186], [9.265, 4.498, 16.37], [4.557, 0.761, 15.993], [8.718, 0.278, 18.57], [8.266, 1.701, 16.787], [3.921, 0.26, 18.594], [5.175, 1.496, 11.074], [8.612, 0.174, 13.351], [2.564, 6.593, 13.942], [7.329, 8.043, 16.667], [0.13, 7.163, 12.733], [8.598, 3.738, 18.653], [8.255, 4.231, 13.961], [9.816, 0.913, 15.129], [0.168, 8.892, 20.682]]}, "notes_on_the_results": {"known_limit": "Where our DFT code holds a lanthanide's 4f shell in the core, it uses pslibrary's PAW files with an added f projector. That projector was set by agreement with VASP, so a repeat in VASP isn't wholly independent. "}, "run_times": ["melt and quench of 2 cells with the learned potential PET-MAD, 64 runs (162 atoms): 2,136 to 4,537 s each on 4 vCPUs (AMD EPYC, Intel Xeon).", "r²SCAN relaxation in our DFT code, 128 runs (162 atoms): 134 to 1,223 s each on 16 vCPUs (AMD EPYC, Intel Xeon).", "HSE06 single point in our DFT code, 4 runs (162 atoms): 414 to 756 s each on 16 vCPUs (AMD EPYC, Intel Xeon)."]}